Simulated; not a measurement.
{"formula": "BaBiO(BO3)", "space_group": "Pnma", "property": "barrier to an ion's migration", "of": {"ion": "Ba", "charge": 2, "mechanism": "vacancy", "path": "the easiest"}, "method": {"name": "r²SCAN in a supercell, on paths from nudged elastic bands in the learned potential PET-MAD", "program": "The DFT code, with UPET 0.3.1 and ASE 3.30 for the paths", "known_error": "For doubly charged ions in crystals without moments we have compared only four barriers with measurements, which plain r²SCAN missed by 0.1 to 0.3 eV, three of them too low."}, "notes": ["The barrier is the least energy, above the lowest form of one isolated vacancy, at which the hops that were found join into an endless path. The energy to make the vacancy, its binding to other defects, and zero-point motion are left out.", "The supercell has 56 atoms and repeats every 10.1 Å, with the crystal's lattice held. The vacancy is made by removing Ba²⁺, against a uniform background charge, so no polaron goes with it.", "The potential's own figures and the size corrections come from structures that the learned potential PET-MAD relaxed and DFT didn't. The potential was trained on r²SCAN, and has no notion of charge.", "Each energy has its own size correction, for the strain between the defect and its periodic copies, which the potential finds in a cell of 224 atoms. By a sum over point charges, the charge's interaction with its copies makes the barrier too high by about 1.3 eV divided by the static permittivity, which wasn't calculated.", "The search follows a limited number of forms and hops, and can miss a lower path.", "Fixed settings of the search for hops, unless a run says otherwise: BFGS relaxes the defect's forms to 0.015 eV/Å or for 150 steps, whichever comes first. Each hop is first relaxed halfway along, in up to 5 of the roomiest ways past the atoms in between. Only hops that may bear on a barrier, and a few more, get a band, by one of those ways. Another way gets one only if its middle lies below that band's top, so a lower way can be missed. A band starts with 5 to 9 images between its ends, and has springs of 1 eV/Å² and the improved tangent. FIRE moves it to 0.3 eV/Å or for 25 steps, and then, with its top image climbing and looser limits for the others, to 0.04 eV/Å or for 80 steps. A band that passes a resting place is split there. A top image that hasn't settled is then moved on its own, by BFGS. A hop is given up if its ends relax to other places, if over 0.12 eV/Å is left on its top image, or if an atom jumps over 2.2 Å between images. In a larger cell BFGS relaxes each form and saddle to 0.01 eV/Å or for 110 steps, with a saddle kept from moving along its unstable mode, or along its band if none is found. It counts as lost there if its fastest atom's distance to one of its 4 nearest neighbours changes by over 0.3 Å. Any band still running 120 minutes into the search is stopped, and so is any relaxation at 180 minutes.", "Fixed settings of the denser bands in PET-MAD: up to 12 hops that still have no saddle, and may decide the easiest path or the barrier that was asked for, get such bands from two starts, and keep the lower. Those have 7 to 35 images between their ends, whatever number the run has set, and springs of 5 eV/Å². FIRE moves them whole for up to 250 steps, and only then do their top images climb, by BFGS. They are given up 220 minutes into the search, and in this potential the search's other two limits on time are 180 minutes longer than usual.", "Fixed settings of DFT's correction of a hop: it takes up to 10 quasi-Newton steps, which start from the potential's force constants and move no atom over 0.2 Å. They end once the next is predicted to change the energy by under 0.02 eV, or 0.06 after the last that is allowed, and that change is added. A saddle whose first forces reach 0.15 eV/Å (rms) is also tested by a step off it, if any step is left.", "The values leave out spin–orbit coupling.", "The remaining notes are on the crystal's structure and ground state.", "With spin–orbit coupling a gap in r²SCAN is usually too narrow, so it needn't be nearer the real one than the gap without."], "values": {"barrier_eV": 2.52, "path_crosses_the_crystal": "along b", "hops_calculated_in_DFT": [{"between": "two Ba sites", "length_Å": 4.41, "saddle_above_the_lowest_form_eV": 2.52}], "neighbours_of_the_moving_ion": {"at_the_limiting_saddle": "2 O at 2.37 Å, 2 more O at 2.78 Å and 2 B at 2.98 Å", "nearest_other_atom_there": "O at 3.13 Å", "nearest_O_there_had_they_not_moved": "1.66 Å", "nearest_O_when_it_is_on_its_lattice_site": "9 at 2.70 to 2.99 Å"}, "size_correction_in_the_barrier_eV": -0.35, "by_the_learned_potential_alone": {"barrier_eV": 2.54, "energies_along_the_limiting_hop_without_size_correction_eV": [0.01, 0.3, 1.1, 2.23, 2.89, 2.21, 1.2, 0.36, 0.02], "limiting_hop_bows_by_Å": 0.0}}, "structure": {"cell": {"a": 8.648, "b": 5.15, "c": 9.715}, "sites": [["Ba", "4c", 0.0069, 0.25, 0.184], ["Bi", "4c", 0.1936, 0.25, 0.562], ["B", "4c", 0.2987, 0.25, 0.9429], ["O", "4c", 0.311, 0.25, 0.0853], ["O", "4c", 0.4241, 0.25, 0.5839], ["O", "8d", 0.2066, 0.5141, 0.3771]], "relaxed_in": "r²SCAN", "starting_structure": "a calculated one from the Materials Project"}, "ground_state": {"method": "r²SCAN", "program": "dft", "energy_above_hull_meV_per_atom": 0, "magnetic_order": "none"}, "notes_on_the_results": {"notes": ["On the potential's vacancy and saddle, r²SCAN found forces of 0.13 eV/Å (rms). Relaxing them in r²SCAN moved atoms by up to 0.06 Å. That took 1 step for the vacancy and 1 step for the saddle.", "Of 3 candidate hops, the potential has a finished band for each. With no correction for the cell's size, it has the limiting hop's top at 2.89 eV. The lowest hops that this calculation left to the potential are one of 4.51 Å in the ac plane, with its top at 3.13 eV; one of 5.15 Å along b, at 3.87 eV.", "Joining hops into one network in all three directions takes 3.12 eV, by a calculation that rests partly on structures which only the potential relaxed.", "In the supercell the potential has 2.89 eV for the saddle that limits its own easiest path, and on the same structures, with no atom moved, a second potential, PET-OMat, has 2.81 eV.", "The remaining notes are on the crystal's structure and ground state.", "Without spin–orbit coupling, a wide gap in r²SCAN of an oxide of Bi is typically within about 10% of the measured edge of absorption."]}, "run_times": {"this_property": ["The learned potential PET-MAD, relaxations and nudged elastic bands for a vacancy's hops, then single points of the smaller cell in PET-OMat (55 atoms, at least 3 paths, minima and saddles relaxed again with 223 atoms): 3.1 min on 16 vCPUs (AMD EPYC).", "The learned potential PET-MAD, finite-difference Hessian to precondition DFT's steps, 2 runs (55 atoms): 70 to 71 s each on 4 vCPUs (AMD EPYC).", "r²SCAN single point, 4 runs (55 atoms, 1 k-point, charged cell): 16 s each on 4 vCPUs (AMD EPYC), summing to 64 s.", "Together these used 63 vCPU-minutes."]}}